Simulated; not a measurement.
{"formula": "MoRhP2", "space_group": "P6_3/mmc", "property": "plasma frequency and Fermi velocity", "method": {"name": "r²SCAN", "program": "The DFT code and BoltzTraP2 26.3.1", "known_error": "In our tests on 28 metals, its plasma frequencies missed the measured ones by 13% in the median and were mostly too high, most of all in the magnets Fe and FeSn, at 1.7 and 2.6 times the measured."}, "notes": ["BoltzTraP2 interpolated the bands from 375 irreducible k-points. The sums over the Fermi surface are at 300 K, without spin–orbit coupling. The plasma frequency is Drude's, unscreened. All electrons are taken to have one mean free path λ, which isn't calculated. Correlations that make electrons heavier are left out."], "structure": {"cell": {"a": 3.388, "c": 11.63}, "sites": [["Mo", "2b", 0, 0, 0.25], ["Rh", "2a", 0, 0, 0], ["P", "4f", "1/3", "2/3", 0.1206]], "relaxed_in": "r²SCAN", "starting_structure": "a calculated one from the Alexandria database"}, "values": {"plasma_frequency_eV": 4.36, "rms_fermi_velocity_1e5_m_per_s": 5.0, "resistivity_times_mean_free_path_1e-16_ohm_m2": 13.6, "lowest_plasma_frequency_eV": 4.11, "highest_plasma_frequency_eV": 4.82, "resistivity_times_mean_free_path_along_best_axis_1e-16_ohm_m2": 13.6, "resistivity_times_mean_free_path_along_worst_axis_1e-16_ohm_m2": 13.7}, "ground_state": {"method": "r²SCAN", "program": "dft", "energy_above_hull_meV_per_atom": 70, "magnetic_order": "none"}, "notes_on_the_results": {"notes": ["The plasma frequency is 4.11 eV in the ab plane and 4.82 along c, with a root mean square of 4.36. On their own k-mesh, these sums have 0.42 states per eV and atom at the Fermi level.", "The resistivity times λ is 13.6 × 10⁻¹⁶ Ω m² in the ab plane and 13.7 along c, with a harmonic mean of 13.6."]}, "run_times": {"this_property": ["r²SCAN single point with band energies, 2 runs (8 atoms, 576 k-points): 28 s (bands at 72 k-points) and 32 s (bands at 160 k-points) on 4 vCPUs (Intel Xeon).", "r²SCAN single point with band energies, 3 runs (8 atoms, 576 k-points): from 6 s (bands at 375 k-points) to 10 s (bands at 320 k-points) on 16 vCPUs, summing to 24 s.", "BoltzTraP2, band interpolation and Boltzmann transport, 3 runs (8 atoms, 3 bands): from 5 s (72 irreducible k-points) to 6 s (375 irreducible k-points) on 4 vCPUs (AMD EPYC), summing to 16 s.", "Together these used 11 vCPU-minutes."]}}